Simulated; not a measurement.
{"formula": "FrLiMnSe2", "space_group": "I-4m2", "property": "refractive index and optical absorption", "method": {"name": "r²SCAN+rVV10 by independent particles, moved to HSE06's gap, without excitons, local fields, phonons or spin–orbit coupling", "program": "dft", "known_error": "We have no test on magnets, and in our tests on 54 other crystals with direct gaps over 1.2 eV, it missed the refractive index measured below the gap by 3% on average."}, "notes": ["In a magnet one shift for all transitions is crude, and those within an ion's own shell, which colour many such crystals, are missing.", "The onsets share the error of HSE06's gap. In our tests on eight chalcogenides of divalent manganese, HSE06 missed the measured gap by 0.3 eV on average, and was about 1 eV too narrow in the one oxide.", "The remaining notes are on the crystal's structure and ground state.", "Nearly all the compounds of Fr from which the hull is built are copies of like elements' compounds, so a missing competing phase is likelier than usual.", "Without a U, the gap in r²SCAN+rVV10 of a compound with moments on an open d shell can be several times too narrow.", "r²SCAN+rVV10 can choose the wrong magnetic order, or give one to a crystal that really has none."], "caution": "Some of these results are doubtful; see the notes after them.", "values": {"refractive_index_at_long_wavelengths": 2.17, "electronic_permittivity": 4.71, "refractive_index_at_589_nm": 2.28, "refractive_index_at_589_nm_by_polarisation": {"across c": 2.32, "along c": 2.19}, "birefringence_at_long_wavelengths": 0.089, "birefringence_at_589_nm": 0.121, "abbe_number": 14, "onset_of_direct_absorption_at_1_per_μm_eV": 3.42, "onset_above_band_gap_eV": 0.3, "onset_of_direct_absorption_at_10_per_μm_eV": 3.71, "direct_absorption_at_589_nm_per_μm": 0, "efficiency_of_an_ideal_solar_cell_0.5_μm_thick_by_direct_absorption_percent": 1.5}, "structure": {"cell": {"a": 4.291, "c": 14.673}, "sites": [["Fr", "2a", 0, 0, 0], ["Li", "2c", 0, 0.5, 0.25], ["Mn", "2d", 0, 0.5, 0.75], ["Se", "4e", 0, 0, 0.344]], "relaxed_in": "r²SCAN+rVV10", "starting_structure": "a guess, made by putting other elements into another crystal's structure, with its cell estimated from like compounds, by learned potentials and a fit to DFT's volumes"}, "ground_state": {"method": "r²SCAN+rVV10", "program": "dft", "energy_above_hull_meV_per_atom": 0, "magnetic_order": "antiferromagnetic"}, "notes_on_the_results": {"notes": ["Every transition is moved up by 0.78 eV, which makes the least direct gap 3.33 eV, as in HSE06. The band gap in HSE06 is 3.12 eV, and without phonons nothing is absorbed between the two.", "The transition across r²SCAN+rVV10's least direct gap is weak: its Kane energy 2|p|²/m is 0.43 eV, as a mean over polarisations (0.00 across c and 1.3 along c). The first transition at that point whose mean Kane energy is 1 eV or more lies 0.27 eV higher.", "Some polarisation reaches 1 per μm at 3.35 eV, and at 3.51 eV all of them do, a spread of 0.15 eV. By axis, it is first reached at 3.44 eV across c and 3.35 eV along c.", "Up to 10 eV, the mean ε₂, smoothed by 0.1 eV, has peaks of 4.5 at 4.2 eV, 5.2 at 5.3 eV, 6.1 at 7.0 eV and 6.1 at 8.5 eV.", "Sunlight (AM1.5G) offers 1.3 mA/cm² above the band gap of 3.12 eV, of which a film 500 nm thick on a mirror, with no reflection at its front, absorbs 0.6 by direct transitions. With only the radiative loss of a perfect absorber with that gap, a film's efficiency would be 1.5%.", "The order of its spins splits polarisations that the given structure makes alike, so the spread of the onsets is unsure, and the birefringence may owe something to that order."]}, "run_times": {"this_property": ["HSE06 single point with band energies (10 atoms, 36 k-points, bands at 4 k-points, spin-polarised): 27 s on 32 vCPUs (AMD EPYC).", "r²SCAN+rVV10 single point with independent-particle optics, 2 runs (10 atoms, 144 k-points, spin-polarised): 38 s (1 k-point for the optics, 32 empty bands) and 8.2 min (59 empty bands, k·p interpolation between the k-points) on 16 vCPUs (Intel Xeon).", "Together these used 2.6 vCPU-hours."]}}